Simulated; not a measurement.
{"formula": "Hf2TiZnN", "space_group": "P4/mmm", "property": "altermagnetism and spin splitting", "method": {"name": "r²SCAN", "program": "dft", "known_error": "Its classing of a given order agreed with a second analysis for all 137 antiferromagnets in our tests, so it is as sure as the calculated order and structure."}, "notes": ["The values leave out spin–orbit coupling.", "The remaining notes are on the crystal's structure and ground state.", "r²SCAN can give a metal moments that are too large, or that the real one lacks, and can choose the wrong order."], "values": {"is_altermagnet": false, "largest_spin_moment_within_a_sphere_μB": 0.33}, "structure": {"cell": {"a": 4.408, "c": 4.037}, "sites": [["Hf", "2e", 0, 0.5, 0.5], ["Ti", "1a", 0, 0, 0], ["Zn", "1c", 0.5, 0.5, 0], ["N", "1b", 0, 0, 0.5]], "relaxed_in": "r²SCAN", "starting_structure": "a calculated one from the Alexandria database"}, "ground_state": {"method": "r²SCAN", "program": "dft", "energy_above_hull_meV_per_atom": 102, "magnetic_order": "antiferromagnetic"}, "notes_on_the_results": {"notes": ["In the calculated order, spins are parallel out to 4.04 Å, and opposed in all of the Ti–Ti pairs at 4.41 Å and in all at 5.98 Å. The real crystal's pattern can be another.", "It isn't an altermagnet, since a translation takes one spin's atoms to the other's, which makes the two spins' bands the same at every k-point. None of the orders that were searched is one."]}}